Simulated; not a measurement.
{"formula": "BeZnGe2As4", "space_group": "I-42m", "property": "self-trapping of a carrier as a small polaron", "of": {"carrier": "hole"}, "method": {"name": "r²SCAN supercell at one k-point, searched from several distortions in PBEsol, with the carrier's self-interaction avoided by taking its energy from an orbital of the distorted, neutral cell and its forces from a run with a twentieth of it", "program": "VASP 6.6.1, with our DFT code for the permittivities", "known_error": "In 34 cases in oxides and halides, of which only three were free holes, it agreed with measurement on whether a carrier traps itself."}, "notes": ["A starting distortion around a single atom was calculated for As, and for no other element."], "caution": "The crystal's structure or ground state is in some doubt; see the notes after the results.", "values": {"trapping_energy_eV": 0.0}, "structure": {"cell": {"a": 5.536, "c": 10.987}, "sites": [["Be", "2a", 0, 0, 0], ["Zn", "2b", 0, 0, 0.5], ["Ge", "4d", 0, 0.5, 0.25], ["As", "8i", 0.2367, 0.2367, 0.1157]], "relaxed_in": "r²SCAN", "starting_structure": "a calculated one from the Alexandria database"}, "ground_state": {"method": "r²SCAN", "program": "our DFT code", "energy_above_hull_meV_per_atom": 15, "magnetic_order": "none"}, "notes_on_the_results": {"notes": ["The supercell has 48 atoms, and its images lie 10.3 Å apart. In that cell, at one mean-value k-point, away from Γ, VASP relaxed one starting distortion with PBEsol, in which it never bound the hole, and then that one with r²SCAN. In r²SCAN, at that k-point, the undistorted cell's highest filled orbital is 72% on As, 11% on Zn, 10% on Ge and 7% on Be, counting only what lies within spheres about the atoms.", "No self-trapped hole was found. From the likeliest starting structure it spread too far to count as localised in both functionals, even when the forces that it exerts on the atoms were artificially increased. So the trapping energy is given as 0. A large polaron, wider than the cell, isn't ruled out.", "The remaining notes are on the crystal's structure and ground state.", "In r²SCAN, a gap as narrow as this crystal's is often half the real one, or less."]}, "run_times": {"this_property": ["Our DFT code, r²SCAN single point, 2 runs (8 atoms): 6 s (75 k-points) and 9 s (245 k-points) on 4 vCPUs (AMD EPYC).", "Our DFT code, r²SCAN single point with band energies, 3 runs (8 atoms, 147 k-points): from 8 s (bands at 7 k-points) to 17 s (bands at 90 k-points) on 4 vCPUs (AMD EPYC), summing to 33 s.", "Our DFT code, r²SCAN DFPT permittivity and Born charges with their ground state (8 atoms, 75 k-points): 11 min on 4 vCPUs (AMD EPYC).", "Our DFT code, r²SCAN DFPT Γ-point phonons with their ground state (8 atoms, 75 k-points): 7.8 min on 16 vCPUs (AMD EPYC)."]}}